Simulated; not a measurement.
{"formula": "Eu2MgWO6", "space_group": "I4/m", "property": "effective masses", "method": {"name": "r²SCAN without spin–orbit coupling or phonons, as the bare bands' conductivity masses, averaged over each edge's carriers at 300 K", "program": "Our DFT code and BoltzTraP2 26.3.1", "known_error": "We have no test on magnets or on bands as narrow as its holes', whose masses depend strongly on the functional, and whose real carriers often hop as small polarons."}, "notes": ["A carrier's mass is the harmonic mean over directions.", "The distance to the next band is the least at one k-point, among the states within 0.1 eV of the edge.", "A density-of-states mass is that of one band with both spins which would hold as many carriers.", "The moments are held in their order, which a real crystal may have lost at 300 K. Another order, even of nearly the same energy, can halve or double a heavy mass.", "r²SCAN puts europium's filled 4f states too high, so the holes here may be theirs where a real crystal's aren't.", "The remaining notes are on the crystal's structure and ground state.", "r²SCAN can make the volume of a compound of divalent Eu 5% too small.", "r²SCAN puts europium's filled 4f states too high, so the real gap may be much wider than r²SCAN's.", "With spin–orbit coupling a gap in r²SCAN is usually too narrow, so it needn't be nearer the real one than the gap without.", "r²SCAN can choose the wrong magnetic order, or give one to a crystal that really has none."], "caution": "Some of these results are doubtful; see the notes after them.", "values": {"electron_mass_mₑ": 1.9, "electron_masses_by_direction_mₑ": {"in the ab plane": 2.5, "along c": 1.4}, "electron_density_of_states_mass_mₑ": 2.5, "effective_density_of_conduction_states_at_300_K_per_cm3": 9.8e+19, "conduction_bottom_at": "Γ", "distance_to_the_next_conduction_band_of_its_spin_eV": 0.0, "distance_to_the_conduction_bottom_of_the_other_spin_eV": 0.15, "hole_mass_mₑ": 34, "hole_masses_by_direction_mₑ": {"in the ab plane": 33, "along c": 38}, "hole_density_of_states_mass_mₑ": 25, "effective_density_of_valence_states_at_300_K_per_cm3": 3.2e+21, "valence_top_at": "Γ", "distance_to_the_next_valence_band_of_its_spin_eV": 0.0, "distance_to_the_valence_top_of_the_other_spin_eV": "over 3"}, "structure": {"cell": {"a": 5.526, "c": 7.971}, "sites": [["Eu", "4d", 0, 0.5, 0.25], ["Mg", "2a", 0, 0, 0], ["W", "2b", 0, 0, 0.5], ["O", "4e", 0, 0, 0.2569], ["O", "8h", 0.2087, 0.307, 0]], "relaxed_in": "r²SCAN", "starting_structure": "a calculated one from the Open Quantum Materials Database"}, "ground_state": {"method": "r²SCAN", "program": "our DFT code", "energy_above_hull_meV_per_atom": 5, "magnetic_order": "ferromagnetic"}, "repeats": [{"of": "a calculation of effective masses", "report": ["Carrier masses, on the structure that our DFT code relaxed, by BoltzTraP2 on VASP's bands in r²SCAN without spin–orbit coupling, whose gap is 0.23 eV. They are averaged over the carriers in all of a band edge's valleys at 300 K, with one relaxation time.", "Electrons, whose edge lies at Γ: 2.50 mₑ in the ab plane and 1.39 along c, with a harmonic mean of 1.97. Their density-of-states mass, that of one band with both spins which would hold as many carriers as all their valleys do, is 2.40 mₑ. Two bands of one spin meet at the edge, to within 5 meV. The other spin's edge lies about 0.18 eV higher.", "Holes, whose edge lies at Γ: 35.5 mₑ in the ab plane and 39.1 along c, with a harmonic mean of 36.6. Their density-of-states mass, that of one band with both spins which would hold as many carriers as all their valleys do, is 26.8 mₑ. Two bands of one spin meet at the edge, to within 5 meV. The other spin's edge lies about 3.51 eV lower.", "Each run chooses its own uniform k-mesh, which here has 432 points, so part of any difference from another run may be the mesh's.", "r²SCAN puts europium's filled 4f states too high, so the holes here may be theirs where a real crystal's aren't."], "run_times": {"this_calculation": ["BoltzTraP2, band interpolation and Boltzmann transport (10 atoms, 20 bands, 587 irreducible k-points): 20 s on 4 vCPUs (AMD EPYC)."]}}], "notes_on_the_results": {"notes": ["Spin–orbit coupling, which is left out, takes much of r²SCAN's gap, so the real masses may be far from these, and even several times lighter.", "Two bands of one spin meet at the conduction bottom, to within 5 meV.", "Holes, whose edge lies at Γ: 33.0 mₑ in the ab plane and 37.6 along c, with a harmonic mean of 34.4. Their density-of-states mass, that of one band with both spins which would hold as many carriers as all their valleys do, is 25.2 mₑ. Two bands of one spin meet at the edge, to within 5 meV. The other spin's edge lies about 3.47 eV lower.", "The gap of these bands, 0.25 eV, is well under HSE06's, 1.33, but HSE06 can overstate the gaps of such compounds, so either may be the nearer.", "The real crystal may be a metal, without these band edges.", "The remaining notes are on the crystal's structure and ground state.", "The crystal lies 5 meV per atom above another structure of this formula, one built by analogy with a form of Ca₂MgWO₆, in space group P2_1/c."]}, "run_times": {"this_property": ["Our DFT code, r²SCAN single point with band energies, 5 runs (10 atoms, 400 k-points, spin-polarised): from 13 s (bands at 67 k-points) to 38 s (bands at 320 k-points) on 16 vCPUs (Intel Xeon), summing to 2.4 min.", "BoltzTraP2, band interpolation and Boltzmann transport (10 atoms, 20 bands, 583 irreducible k-points): 18 s on 4 vCPUs (AMD EPYC).", "Together these used 39 vCPU-minutes."]}}